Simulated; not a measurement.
{"formula": "Na3Ca3GaP4", "space_group": "P6_3mc", "property": "electric field gradients and quadrupole couplings", "method": {"name": "r²SCAN", "program": "dft", "known_error": "In our tests on 74 crystals, 83 quadrupole couplings of various elements lay typically 10% from the measured ones, and within 25% four times in five, though small ones can be far off."}, "notes": ["The gradients are for atoms at rest. Vzz is the tensor's principal value of largest size. A coupling is the size of eQVzz/h, for the isotope's tabulated quadrupole moment Q (Stone, IAEA, INDC(NDS)-0833, 2021). A site's number counts its element's sites in the structure's order.", "The remaining notes are on the crystal's structure and ground state.", "The gap in r²SCAN is typically 20 to 30% too narrow, by our tests."], "caution": "Some of these results are doubtful; see the notes after them.", "values": {"sites": {"Na": {"Vzz_1e21_V_per_m2": 1.26, "asymmetry": 1.0, "isotope": "23Na", "quadrupole_coupling_size_MHz": 3.16, "highest_NQR_line_MHz": 1.82}, "Ca": {"Vzz_1e21_V_per_m2": -1.07, "asymmetry": 0.9, "isotope": "43Ca", "quadrupole_coupling_size_MHz": 1.05, "highest_NQR_line_MHz": 0.206}, "Ga": {"Vzz_1e21_V_per_m2": 2.85, "asymmetry": 0.0, "Vzz_axis": "along c (towards a neighbouring P)", "isotope": "69Ga", "quadrupole_coupling_size_MHz": 11.8, "highest_NQR_line_MHz": 5.9}, "P1": {"Vzz_1e21_V_per_m2": 3.0, "asymmetry": 0.0}, "P2": {"Vzz_1e21_V_per_m2": 4.74, "asymmetry": 0.17}}}, "structure": {"cell": {"a": 9.15, "c": 7.017}, "sites": [["Na", "6c", 0.1364, 0.8636, 0], ["Ca", "6c", 0.4757, 0.5243, 0.3272], ["Ga", "2b", "1/3", "2/3", 0.7064], ["P", "2b", "1/3", "2/3", 0.0551], ["P", "6c", 0.1913, 0.8087, 0.5998]], "relaxed_in": "r²SCAN", "starting_structure": "a measured one from the Crystallography Open Database"}, "ground_state": {"method": "r²SCAN", "program": "dft", "energy_above_hull_meV_per_atom": 0, "magnetic_order": "none"}, "notes_on_the_results": {"notes": ["By Löwdin's projections, Ga's p orbital along the axis of Vzz holds 0.69 electrons, and the two across it 0.71 each on average. These counts move charge from anions to cations, so they compare only between sites with like neighbours, and to about 0.03 electron. In our tests an imbalance of under 0.2 electron followed the gradient poorly.", "Where the asymmetry is near 1, Vzz's sign and axis say little."]}, "run_times": {"this_property": ["r²SCAN single point with electric field gradients (22 atoms, 96 k-points): 32 s on 4 vCPUs (AMD EPYC).", "r²SCAN single point (22 atoms, 96 k-points): 47 s on 4 vCPUs (AMD EPYC).", "Together these used 5.3 vCPU-minutes."]}}